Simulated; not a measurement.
{"formula": "MgSn2O3", "space_group": "Pnma", "property": "surface energy and band edges", "of": {"face": "(1 0 0)", "termination": "O, with MgSn at 0.61 Å and Sn at 1.13 Å beneath it as cut"}, "method": {"name": "r²SCAN on a slab, with HSE06 for the band edges that are marked so", "program": "dft", "known_error": "In our tests on ten faces, ionisation energies were on average 0.4 eV off in HSE06 and 0.8 in r²SCAN, and up to 1.1 and 1.7 too low (MgO), and seven faces' affinities 0.3 and 0.4 eV off on average, and up to 0.9 and 1.2; the surface energy is untested."}, "notes": ["The band edges are the crystal's own, and leave out the face's states in the gap.", "The cut isn't flat, but goes round some atoms.", "The cut breaks 3.4 Mg–O (2.28 Å) and 3.4 Sn–O (2.09 Å) bonds per nm², for the two new faces together.", "The slab is bare and stoichiometric. A learned potential (PET-OMat) chose its cut and starting positions, from which r²SCAN relaxed it, with its middle held. A reconstruction may have been missed.", "The values leave out spin–orbit coupling.", "The remaining notes are on the crystal's structure and ground state.", "The gap in r²SCAN is typically 20 to 30% too narrow, by our tests."], "structure": {"cell": {"a": 6.298, "b": 3.62, "c": 16.485}, "sites": [["Mg", "4c", 0.2205, 0.25, 0.1681], ["Sn", "4c", 0.2677, 0.25, 0.5037], ["Sn", "4c", 0.3571, 0.25, 0.8326], ["O", "4c", 0.0409, 0.25, 0.2675], ["O", "4c", 0.088, 0.25, 0.0513], ["O", "4c", 0.1771, 0.25, 0.6346]], "relaxed_in": "r²SCAN", "starting_structure": "a calculated one from the Open Quantum Materials Database", "slab": {"atoms": 72, "thickness_A": 18.9, "surface_cell": {"a": 3.62, "b": 16.49, "gamma": 90.0}}}, "values": {"surface_energy_J_per_m2": 0.58, "ionisation_energy_eV": 4.89, "electron_affinity_eV": 3.6, "ionisation_energy_hse06_eV": 5.05, "electron_affinity_hse06_eV": 3.43, "gap_at_face_eV": 1.06, "empty_surface_states_below_conduction_bottom_eV": 0.22, "tensile_surface_stress_averaged_over_directions_N_per_m": 0.1, "outer_atoms_move_out_from_slab_middle_A": {"O": -0.25}}, "ground_state": {"method": "r²SCAN", "program": "dft", "energy_above_hull_meV_per_atom": 101, "magnetic_order": "none"}, "notes_on_the_results": {"notes": ["Another cut of this face gives 0.61 J/m²."]}, "run_times": {"this_property": ["The learned potential PET-OMat, first guess at the structure, which DFT may not use (24 atoms): 8 s on 4 vCPUs (Intel Xeon).", "The learned potential PET-OMat, screening and relaxations of candidate slabs, 4 runs: from 2.1 min (at most 128 atoms, 1 face) to 10 min (at most 128 atoms, 13 faces) on 16 vCPUs (AMD EPYC), summing to 19 min.", "r²SCAN single point, 13 runs: from 13 s (48 atoms, 24 k-points) to 83 s (144 atoms, 6 k-points, cell with vacuum) on 16 vCPUs (AMD EPYC), summing to 7.8 min.", "r²SCAN single point, 6 runs: from 17 s (24 atoms, 8 k-points, cell with vacuum) to 42 s (24 atoms, 96 k-points) on 4 vCPUs (AMD EPYC), summing to 2.7 min.", "r²SCAN single point, 4 runs (24 atoms): from 19 s (48 k-points) to 32 s (24 k-points, cell with vacuum) on 4 vCPUs, summing to 93 s.", "r²SCAN single point (48 atoms, 12 k-points, cell with vacuum): 29 s on 16 vCPUs (Intel Xeon).", "r²SCAN relaxation in a fixed cell, 2 runs (24 atoms, 15 k-points, cell with vacuum, 6 steps): 8 to 20 s each on 16 vCPUs (Intel Xeon).", "r²SCAN relaxation in a fixed cell (48 atoms, 5 k-points, cell with vacuum, 6 steps): 4 s on one H100 GPU.", "r²SCAN relaxation in a fixed cell, 9 runs (cell with vacuum): from 17 s (48 atoms, 15 k-points, 4 steps) to 93 s (144 atoms, 3 k-points, 7 steps) on 16 vCPUs (AMD EPYC), summing to 6.1 min.", "r²SCAN single point with band energies, 6 runs (cell with vacuum): from 42 s (48 atoms, 24 k-points, bands at 26 k-points) to 3.5 min (144 atoms, 6 k-points, bands at 17 k-points) on 16 vCPUs (AMD EPYC), summing to 9.9 min.", "r²SCAN single point with band energies, 2 runs (24 atoms, bands at 1 k-point): 15 s (24 k-points) and 22 s (64 k-points) on 4 vCPUs (AMD EPYC).", "HSE06 single point with band energies (24 atoms, 64 k-points, bands at 1 k-point): 84 s on 32 vCPUs (Intel Xeon).", "HSE06 single point, 6 runs (cell with vacuum): from 24 s (24 atoms, 8 k-points) to 2.3 min (96 atoms, 2 k-points) on 16 vCPUs (AMD EPYC), summing to 7.8 min.", "Together these used 15 vCPU-hours and 4 s of an H100.", "These runs were for 6 cuts of its faces together."]}}